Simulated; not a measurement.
{"formula": "K2NaMnF6", "space_group": "I4/mmm", "property": "refractive index and optical absorption", "method": {"name": "r²SCAN+U by independent particles, moved to HSE06's gap, without excitons, local fields, phonons or spin–orbit coupling", "program": "dft", "known_error": "We have no test on magnets, and in our tests on 54 other crystals with direct gaps over 1.2 eV, it missed the refractive index measured below the gap by 3% on average."}, "notes": ["The onsets share the error of HSE06's gap. In our tests on 44 magnetic insulators of 3d metals, HSE06 missed the measured gap, mostly an edge of absorption, by 0.7 eV on average, and was usually too wide.", "Coordinates of k are in the reciprocal axes of the conventional cell.", "The remaining notes are on the crystal's structure and ground state.", "In our tests on five chlorides and bromides, the gap in r²SCAN with a U was up to 1.5 eV too narrow. We have tested no fluoride, whose gap may be several eV too narrow.", "r²SCAN+U can choose the wrong magnetic order, or give one to a crystal that really has none."], "caution": "Some of these results are doubtful; see the notes after them.", "values": {"refractive_index_at_long_wavelengths": 1.45, "electronic_permittivity": 2.1, "refractive_index_at_589_nm": 1.46, "refractive_index_at_589_nm_by_polarisation": {"across c": 1.48, "along c": 1.42}, "birefringence_at_long_wavelengths": 0.052, "birefringence_at_589_nm": 0.055, "abbe_number": 59, "onset_of_direct_absorption_at_1_per_μm_eV": 3.61, "onset_above_band_gap_eV": 0.08, "onset_of_direct_absorption_at_10_per_μm_eV": 7.13, "direct_absorption_at_589_nm_per_μm": 0, "efficiency_of_an_ideal_solar_cell_0.5_μm_thick_by_direct_absorption_percent": 0.7}, "structure": {"cell": {"a": 5.76, "c": 8.576}, "sites": [["K", "4d", 0, 0.5, 0.25], ["Na", "2a", 0, 0, 0], ["Mn", "2b", 0, 0, 0.5], ["F", "4e", 0, 0, 0.2573], ["F", "8h", 0.2712, 0.2712, 0]], "relaxed_in": "r²SCAN+U (U = 1.7 eV on Mn)", "starting_structure": "a calculated one from the Materials Project"}, "ground_state": {"method": "r²SCAN+U", "program": "dft", "energy_above_hull_meV_per_atom": 0, "magnetic_order": "ferromagnetic", "kind_of_order_is_decided_in_this_method": false}, "notes_on_the_results": {"notes": ["Every transition is moved up by 1.86 eV, which makes the least direct gap 3.59 eV, as in HSE06. The band gap in HSE06 is 3.53 eV, and without phonons nothing is absorbed between the two.", "The transition across r²SCAN+U's least direct gap, at the zone-boundary point k = (0.5, 0.5, 0.5), is weak: its Kane energy 2|p|²/m is 0.04 eV, as a mean over polarisations (0.00 across c and 0.12 along c). No transition at that point up to 3.0 eV higher has a mean Kane energy of 1 eV.", "Some polarisation reaches 1 per μm at 3.59 eV, and at 3.69 eV all of them do, a spread of 0.10 eV. By axis, it is first reached at 3.69 eV across c and 3.59 eV along c.", "Up to 11 eV, the mean ε₂, smoothed, has 6 peaks, of which the lowest in energy and the most prominent are 0.14 at 3.7 eV, 2.2 at 8.4 eV, 1.4 at 9.9 eV and 1.4 at 10.9 eV.", "The mean indices, the absorption, its onsets and the efficiency are from n and k averaged over the three principal polarisations, whose permittivities are the eigenvalues of the complex tensor. The electronic permittivity is the mean of those eigenvalues in the static limit, and so needn't be the mean index squared.", "The shift exceeds the gap that it corrects, so the strength of the absorption near the edge is uncertain. Where that absorption is strong, the index is uncertain too, even at long wavelengths. In a magnet one shift for all transitions is crude, and those within an ion's own shell, which colour many such crystals, are missing.", "The remaining notes are on the crystal's structure and ground state.", "The magnetic order is undecided, since the lowest states are too close to rank with confidence.", "The gap depends on the order: in r²SCAN+U and on the same k-points, another state, with opposed spins and no net moment, has a gap that is 0.17 eV wider."]}, "run_times": {"this_property": ["HSE06 single point with band energies (10 atoms, 75 k-points, bands at 4 k-points, spin-polarised): 26 s on 16 vCPUs (AMD EPYC).", "r²SCAN+U single point with independent-particle optics, 2 runs (10 atoms, 432 k-points, spin-polarised): 44 s (1 k-point for the optics, 20 empty bands) and 4.9 min (36 empty bands) on 4 vCPUs (AMD EPYC).", "Together these used 29 vCPU-minutes."]}}